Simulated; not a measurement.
{"formula": "Nb2AlC", "space_group": "P6_3/mmc", "property": "relaxed structure and ground state", "method": {"name": "revPBE+D3", "program": "dft", "in_general": "The crystal is relaxed with density functional theory in a plane-wave PAW code, using revPBE+D3, with spin. That is revPBE, a GGA functional, with the D3(BJ) correction for dispersion forces. DFT starts from a learned potential's guess (PET-MAD or PET-OMat) where that lies near the starting structure, and from the starting structure too where the guess goes far. A few collinear magnetic orders are tried wherever a moment survives, and the relaxation keeps the starting symmetry unless such an order lowers it. All this is at 0 K, for perfectly ordered crystals, without zero-point energy, spin–orbit coupling or a Hubbard U."}, "structure": {"cell": {"a": 3.064, "c": 13.754}, "sites": [["Nb", "4f", "1/3", "2/3", 0.5906], ["Al", "2c", "1/3", "2/3", 0.25], ["C", "2a", 0, 0, 0]], "relaxed_in": "revPBE+D3", "starting_structure": "a calculated one from the Materials Project", "before_relaxation": {"space_group": "P6_3/mmc", "cell": {"a": 3.123, "c": 13.938}, "sites": [["Nb", "4f", "1/3", "2/3", 0.5897], ["Al", "2c", "1/3", "2/3", 0.25], ["C", "2a", 0, 0, 0]]}}, "values": {"volume_Å3_per_atom": 13.98, "density_g_per_cm3": 6.68, "formation_energy_eV_per_atom": -0.536, "band_gap_eV": 0.0, "magnetic_order": "none"}, "notes_on_the_results": {"notes": ["Relaxed Nb₂AlC: space group P6_3/mmc, 8 atoms in the primitive cell, 13.98 Å³ per atom, 6.68 g/cm³", "Neighbours: Nb has 3 C at 2.16 Å, 3 Al at 2.82 Å and 9 Nb at 3.06 Å. Al has 6 Nb at 2.82 Å and 6 Al at 3.06 Å [anticuboctahedron]. C has 6 Nb at 2.16 Å [CNb₆ octahedron].", "Formation energy: −0.536 eV per atom, from bcc Nb (space group Im-3m), fcc Al (space group Fm-3m) and graphite (space group P6_3/mmc).", "Magnetism: no moments. No lower state came from starting with parallel spins.", "Band gap (revPBE+D3): none, so it is a metal. The density of states at the Fermi level, averaged over about 0.1 eV, is 0.40 per eV per atom."]}, "run_times": {"this_calculation": ["revPBE+D3 single point, 5 runs (8 atoms): from 7 s (432 k-points, spin-polarised, light settings) to 17 s (128 k-points, spin-polarised) on 4 vCPUs (Intel Xeon), summing to 55 s.", "revPBE+D3 relaxation (8 atoms, 432 k-points, 6 steps): 15 s on 4 vCPUs (Intel Xeon).", "revPBE+D3 single point with band energies (8 atoms, 507 k-points, bands at 164 k-points): 31 s on 4 vCPUs (Intel Xeon).", "s-dftd3, D3 dispersion energies at several volumes (8 atoms): 2 s on 4 vCPUs (AMD EPYC).", "Together these used 6.9 vCPU-minutes."]}}